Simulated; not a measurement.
{"formula": "Mg3FeO6", "space_group": "R-3", "property": "magnetic moments under pressure", "method": {"name": "r²SCAN+U (U = 2.5 eV on Fe), from cells of slightly less and more volume with the shape and atoms relaxed, at 0 K", "program": "dft", "known_error": "In our tests of r²SCAN on three strongly magnetic metals, the net moment's fall with pressure was within 12% of the measured one in two of them, but three times too small in YFe₂, and in 29 crystals whose d ln m/d ln V was 1 or more, another meta-GGA found no magnetic order in half, and typically differed by a factor of two in the rest."}, "notes": ["The remaining notes are on the crystal's structure and ground state.", "r²SCAN+U can choose the wrong magnetic order, or give one to a crystal that really has none."], "caution": "The crystal's structure or ground state is in some doubt; see the notes after the results.", "values": {"log_moment_slope_with_log_volume": 0.27, "hydrostatic_bulk_modulus_GPa": 141}, "structure": {"cell": {"a": 8.449, "c": 9.957}, "sites": [["Mg", "18f", 0.0418, 0.2657, 0.2028], ["Fe", "3a", 0, 0, 0], ["Fe", "3b", 0, 0, 0.5], ["O", "18f", 0.0275, 0.1969, 0.4005], ["O", "18f", 0.0276, 0.1854, 0.8884]], "relaxed_in": "r²SCAN+U (U = 2.5 eV on Fe)", "starting_structure": "a calculated one from the Open Quantum Materials Database"}, "ground_state": {"method": "r²SCAN+U", "program": "dft", "energy_above_hull_meV_per_atom": 186, "magnetic_order": "ferromagnetic"}, "notes_on_the_results": {"notes": ["With 2% less and more volume (steps of 0.02 in ln V), and the shape and atoms relaxed, in the same magnetic order, the pressure changes by +2.94 and −2.69 GPa, which is a bulk modulus of 141 GPa. Each 1% of volume changes a by 0.30% and c by 0.40%.", "The integral of the spin density's size, which is 0.43 μB per atom, changes by −0.52% when squeezed and by +0.54% when stretched, so d ln m/d ln V is 0.27. The net moment doesn't change.", "The remaining notes are on the crystal's structure and ground state.", "The gap depends on the magnetic order: on the k-points of the final runs in r²SCAN+U, an order with opposed spins at +5.6 meV per Fe has a gap of about 0.3 eV, where the given order has none.", "The Fe ions lie on a symmetry axis and, by a rough count from the net moment, may have their d level partly filled. Uniform strains that split it led to no clearly lower state, but no run started from a Jahn–Teller distortion that alternates from ion to ion. So r²SCAN+U could have missed a gap that needs such a distortion, or an order of the orbitals or charges.", "The crystal comes out as a metal with its U, which suits insulators: a U favours moments, and an order of charges or orbitals that would open a gap can be missed."]}, "run_times": {"this_property": ["r²SCAN+U relaxation in a fixed cell, 5 runs (20 atoms, 432 k-points, spin-polarised): from 37 s (2 steps) to 75 s (4 steps) on 16 vCPUs (Intel Xeon), summing to 4.0 min."]}}